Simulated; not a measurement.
{"formula": "ZnInON", "space_group": "Pmc2_1", "property": "piezoelectric response", "method": {"name": "r²SCAN, from the Berry phases and stresses of strained cells, the Born charges and the vibrations at Γ, at 0 K", "program": "dft", "known_error": "In our tests of r²SCAN on three crystals like wurtzite, d₃₃ was 2 to 20% from the measured one, and a soft crystal's coefficients, or those whose electrons' and atoms' parts largely cancel, can be much further off."}, "notes": ["The coefficients are the independent ones of one domain, in Voigt's notation, with x along a and y in the plane of a and b. e is for a held strain, and d for a free crystal. Both change sign in the inverted crystal.", "The remaining notes are on the crystal's structure and ground state.", "The gap of an oxide of Zn, Cd, In or tetravalent Sn in r²SCAN is often half the real one."], "caution": "Some of these results are doubtful; see the notes after them.", "structure": {"cell": {"a": 3.453, "b": 5.809, "c": 5.452}, "sites": [["Zn", "2a", 0, 0.1772, 0], ["In", "2b", 0.5, 0.332, 0.4863], ["O", "2a", 0, 0.1568, 0.619], ["N", "2b", 0.5, 0.3168, 0.0973]], "relaxed_in": "r²SCAN", "starting_structure": "a calculated one from the Open Quantum Materials Database"}, "values": {"largest_longitudinal_e_C_per_m2": null, "largest_longitudinal_d_pC_per_N": null, "largest_shear_d_pC_per_N": null, "size_of_hydrostatic_d_pC_per_N": null, "largest_longitudinal_g_mV_m_per_N": null, "largest_thickness_coupling_k2_percent": null, "largest_shear_thickness_coupling_k2_percent": null, "largest_clamped_film_e31f_C_per_m2": null, "largest_harvesting_figure_GPa": null, "e_C_per_m2": null, "d_pC_per_N": null}, "ground_state": {"method": "r²SCAN", "program": "dft", "energy_above_hull_meV_per_atom": 51, "magnetic_order": "none"}, "notes_on_the_results": {"notes": ["The numbers that follow are only as calculated, and are too unsure to count as results. In r²SCAN the least direct gap is only 0.22 eV, under our limit of 0.3 eV, below which the response to a field may not be converged.", "Piezoelectric stress coefficients, with x along a and y in the plane of a and b: e₁₅ = 0.45, e₂₄ = 0.28, e₃₁ = 0.72, e₃₂ = 0.64 and e₃₃ = −1.35 C/m². Strain coefficients, for a free crystal, as calculated but too unsure to count: d₁₅ = 10.1, d₂₄ = 7.7, d₃₁ = 5.8, d₃₂ = 6.2 and d₃₃ = −13.5 pC/N.", "Elastic constants, with the atoms free and no field: C₁₁ = 235, C₁₂ = 122, C₁₃ = 104, C₂₂ = 190, C₂₃ = 92.1, C₃₃ = 187, C₄₄ = 37.2, C₅₅ = 44.5 and C₆₆ = 47.9 GPa.", "The longitudinal e is largest in size along c, at −1.35 C/m². Of that, +0.62 comes from the electrons with the atoms held, and −1.97 from the atoms' shifts, to which the vibration at 332 cm⁻¹ (84% O, by kinetic energy) gives −1.27.", "A plate's most nearly longitudinal thickness vibration has a coupling k² of up to 7.0%, with the plate's normal along c. Along it, the static permittivity with the cell held is 14.5, and the stiffness against stretching is 187 GPa. A shear thickness vibration's k² is up to 11.4%, with the normal along (x, y, z) = (0.53, 0.00, 0.85). Its motion is along (x, y, z) = (0.83, 0.00, −0.55), with an e of 0.91 C/m² in size and a stiffness at zero field of 51.7 GPa. The static permittivity along that normal is 14.0.", "In a film that its substrate holds in the plane, the transverse coefficient e₃₁,f, which is the charge on its faces for a stretch in the plane, is up to 1.47 C/m² in size, with the film's normal along c. With that normal, e₃₁,f is +1.47 C/m² for a stretch along (x, y, z) = (1.00, 0.00, 0.00), against +1.30 for one across that. Of the +1.47, −0.76 comes from the electrons with the atoms held, and +2.23 from the atoms' shifts, to which the vibration at 332 cm⁻¹ (84% O, by kinetic energy) gives +1.18. The harvesting figure e₃₁,f²/ε is up to 15.5 GPa, with the normal along c, where the film's relative permittivity is 15.6.", "In size, the largest longitudinal d is 13.5 pC/N, along c. The largest voltage coefficient g of a plate with electrodes on its faces, which is d over the free crystal's permittivity, both along its normal, is 87.0 mV m/N, along c. The largest shear coefficient of any cut is 17.0 pC/N in size, with the field along (x, y, z) = (0.53, 0.00, 0.85), and the shear in a plane that contains the field. The hydrostatic coefficient, which is the polarisation that an equal pressure on all sides gives, is 1.5 pC/N in size. For a field along the polar axis, in whichever sense gives the larger result, the least of the three principal strain coefficients is −6.2 pC/N."]}, "run_times": {"this_property": ["r²SCAN DFPT Γ-point phonons, permittivity and Born charges with their ground state (8 atoms, 350 k-points, further k-points of its own for the field's response): 60 s on 16 vCPUs (AMD EPYC).", "r²SCAN single point with Berry-phase polarisation (8 atoms, 936 k-points): 20 s on 4 vCPUs (AMD EPYC).", "r²SCAN single point with Berry-phase polarisation, 6 runs (8 atoms, 936 k-points): 9 to 14 s each on 16 vCPUs (AMD EPYC), summing to 68 s.", "Together these used 35 vCPU-minutes."]}}